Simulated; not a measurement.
{"formula": "Ba2MgPd4Ge3", "space_group": "P-4m2", "property": "optical response and colour of a metal", "method": {"name": "r²SCAN", "program": "dft", "known_error": "In our tests on 21 metals, its reflectance near 633 nm missed the measured one by 4 percentage points in the median, but by 19 to 28 in copper, TiN and AuAl₂, and in an earlier test by 38 in VN."}, "notes": ["The spectrum is that of independent particles, without local fields or spin–orbit coupling. The free electrons' damping isn't calculated, but taken as 0.1 eV. The transitions between bands are smeared by 0.1 eV, and their lifetimes, which would smooth peaks and dips, are left out.", "A reflectance is a flat surface's at normal incidence, and the colour is that of its mirror reflection in daylight. They and ε are means over polarisations. The film is free-standing and has that mean ε, and the sunlight is AM1.5G. The sphere is far smaller than the wavelength, and a value for a range is a mean over photon energy. The dip is the lowest clear local minimum from 390 to 750 nm, and its place is only rough.", "The lowest plasmon is taken as the first energy at which ε₁ rises through zero with an ε₂ under 2, or under 5 if that zero is sharp. The strongest peak of energy loss can lie far higher. Over 8 eV ε₁ often grazes zero, so the plasmon can be many eV wide, and another zero could have counted. Its energy hasn't been tested against measurement."], "structure": {"cell": {"a": 4.473, "c": 10.697}, "sites": [["Ba", "2g", 0, 0.5, 0.2539], ["Mg", "1a", 0, 0, 0], ["Pd", "1c", 0.5, 0.5, 0.5], ["Pd", "1d", 0, 0, 0.5], ["Pd", "2g", 0, 0.5, 0.8666], ["Ge", "1b", 0.5, 0.5, 0], ["Ge", "2g", 0, 0.5, 0.6158]], "relaxed_in": "r²SCAN", "starting_structure": "a calculated one from the Alexandria database"}, "values": {"unscreened_plasma_energy_of_free_electrons_eV": 4.08, "least_unscreened_plasma_energy_over_polarisations_eV": 3.18, "polarisation_of_plasmon_and_onset": "across c", "lowest_plasmon_eV": 11.9, "interband_onset_eV": null, "reflectance_percent": {"450 nm": 36, "550 nm": 54, "633 nm": 58, "650 nm": 59}, "permittivity_at_633_nm": {"ε1": -5.7, "ε2": 10}, "dip_in_reflectance": {"wavelength_nm": 440, "reflectance_percent": 33}, "interband_ε2": {"0.5 eV": 70, "0.75 eV": 45, "1 eV": 25, "1.25 eV": 20, "1.5 eV": 17, "2 eV": 10, "3 eV": 7.4, "5 eV": 5.7}, "plasmonic_quality_−ε1/ε2_at_633_nm": 0.55, "colour_CIELAB": {"L*": 78, "a*": -2, "b*": 17, "C*": 17}, "sunlight_absorbed_by_an_opaque_piece_percent": 40, "daylight_through_a_10_nm_film_percent": 42, "width_of_hyperbolic_range_eV": 0.0, "absorption_of_a_small_sphere_in_water_um2_per_um3": {"400 to 700 nm": 30, "700 to 1350 nm": 6.9}, "mean_interband_ε2_from_800_to_2500_nm": 32}, "ground_state": {"method": "r²SCAN", "program": "dft", "energy_above_hull_meV_per_atom": 75, "magnetic_order": "none"}, "notes_on_the_results": {"notes": ["The free electrons' plasma energy is 4.08 eV (4.5 across c and 3.2 along c). The plasmon is given for light polarised across c, where the crystal conducts best. That polarisation's ε₁ first rises through zero at 2.89 eV, but with an ε₂ of 7.4 that is too damped to count as a plasmon. The lowest zero that is sharp, or has little loss, is the plasmon at 11.90 eV. By axis, the lowest plasmons are: none under 8 eV (a zero at 2.89 eV is too damped) across c and 2.75 eV along c.", "For light polarised across c, the ε₂ of the transitions between bands is already over 1 at 0.3 eV, the lowest energy that is looked at, so no onset is given. A clear window, in which it stays under 1 just above the plasmon, is looked for only where the plasmon lies under 5 eV.", "At 633 nm, by axis, ε is −3.0 + 12i across c and −11 + 7.9i along c. Depending on the polarisation, it reflects 51% across c and 73% along c, a contrast of 23 points by the unrounded values.", "Between 0.5 and 5 eV, a small sphere of it in water absorbs with its most prominent peak at 2.64 eV, where its cross-section for each volume is 45 μm² per μm³ and ε is −2.0 + 3.6i. By 5 eV that cross-section has risen further, to 66. The sphere's plasmon needs ε₁ near −3.5 and a small ε₂.", "From 4.84 eV to 6.57 eV, ε₁ is negative for one polarisation and positive for another, and that is the widest of several such stretches. But to count as hyperbolic it has to be larger in size than ε₂ in both, and no such range is 0.05 eV wide. Within that stretch it comes nearest at 5.46 eV, where ε is 0.80 + 4.4i across c and −0.92 + 5.1i along c."]}, "run_times": {"this_property": ["r²SCAN single point with independent-particle optics (10 atoms, 294 k-points, 147-point k-mesh for the optics, 167 bands, k·p interpolation between the k-points): 2.5 min on 4 vCPUs (Intel Xeon)."]}}